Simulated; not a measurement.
{"formula": "Y2CrN3", "space_group": "Immm", "property": "plasma frequency and Fermi velocity", "method": {"name": "r²SCAN", "program": "The DFT code and BoltzTraP2 26.3.1", "known_error": "In our tests on 28 metals, its plasma frequencies missed the measured ones by 13% in the median and were mostly too high, most of all in the magnets Fe and FeSn, at 1.7 and 2.6 times the measured."}, "notes": ["BoltzTraP2 interpolated the bands from 1031 irreducible k-points. The sums over the Fermi surface are at 300 K, without spin–orbit coupling. The plasma frequency is Drude's, unscreened. All electrons are taken to have one mean free path λ, which isn't calculated. Correlations that make electrons heavier are left out.", "These are the figures of the magnetic order that is given, and can change much with that order.", "The remaining notes are on the crystal's structure and ground state.", "r²SCAN can give a metal moments that are too large, or that the real one lacks, and can choose the wrong order."], "caution": "Some of these results are doubtful; see the notes after them.", "values": {"plasma_frequency_eV": 2.28, "rms_fermi_velocity_1e5_m_per_s": 3.96, "resistivity_times_mean_free_path_1e-16_ohm_m2": 39.3, "lowest_plasma_frequency_eV": 0.63, "highest_plasma_frequency_eV": 3.84, "resistivity_times_mean_free_path_along_best_axis_1e-16_ohm_m2": 14.2, "resistivity_times_mean_free_path_along_worst_axis_1e-16_ohm_m2": 435}, "structure": {"cell": {"a": 3.348, "b": 3.665, "c": 12.665}, "sites": [["Y", "4i", 0, 0, 0.3461], ["Cr", "2a", 0, 0, 0], ["N", "2d", 0.5, 0, 0.5], ["N", "4i", 0, 0, 0.1636]], "relaxed_in": "r²SCAN", "starting_structure": "a calculated one from the Materials Project"}, "ground_state": {"method": "r²SCAN", "program": "dft", "energy_above_hull_meV_per_atom": 136, "magnetic_order": "antiferromagnetic"}, "notes_on_the_results": {"notes": ["The plasma frequency is 3.84 eV along b, 0.74 along a and 0.63 along c, with a root mean square of 2.28. On their own k-mesh, these sums have 0.16 states per eV and atom at the Fermi level.", "The resistivity times λ is 14.2 × 10⁻¹⁶ Ω m² along b, 279 along a and 435 along c, with a harmonic mean of 39.3.", "Its free electrons move almost only along one direction. Such a metal often opens a gap by a Peierls distortion, which needs a larger cell or less symmetry than the relaxation allows."]}, "run_times": {"this_property": ["r²SCAN single point with band energies, 6 runs (12 atoms, 600 k-points, spin-polarised): from 10 s (bands at 144 k-points) to 39 s (bands at 515 k-points) on 16 vCPUs, summing to 2.7 min.", "BoltzTraP2, band interpolation and Boltzmann transport, 3 runs (12 atoms, 6 bands): from 4 s (144 irreducible k-points) to 6 s (1,031 irreducible k-points) on 4 vCPUs (AMD EPYC), summing to 14 s.", "Together these used 44 vCPU-minutes."]}}